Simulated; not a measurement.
{"material": "Ca3Au", "space_group": "Pnma (62)", "method": "Plane-wave PAW DFT in our DFT code, on a perfect, fully ordered crystal, which may really be disordered, or stable only at another pressure or temperature. The main method, r²SCAN, relaxed it at 0 K within its space group, and searched its primitive cell for a lower electronic or magnetic state. Its Fermi surface is in r²SCAN, PBEsol, LAK (the meta-GGA of Lebeda, Aschebrock and Kümmel), HSE06 and r²SCAN with spin–orbit coupling, all from that structure and any moments, with no further search. Spin–orbit coupling is left out unless it's named. The interpolated bands were cut into sheets at a row of energies, for a thermal mean at 295 K, and Chambers's formula was summed over the electrons' semiclassical orbits on them, without magnetic breakdown. Except in any section on phonons, the scattering isn't calculated. Every state is assumed to have either the same mean free path λ or the same relaxation time, whose size then cancels from the weak-field Hall coefficient. In r²SCAN, PBEsol, LAK, HSE06 and r²SCAN with spin–orbit coupling the sheets are the program's coarser ones, since the run with the usual ones failed. The Hall tensors for assumed scattering in r²SCAN, PBEsol, LAK, HSE06 and r²SCAN with spin–orbit coupling, at 295 K, and any bands' parts of them, come instead from further runs, in which our own code summed the weak-field limit of Chambers's formula over the sheets' triangles, with no orbits. Those sheets were cut at the usual accuracy.", "definitions": "The Hall tensor R is that of E = (R B) × J, and is negative for electrons. Its mean is a third of its trace. The Hall density is 1/|eR|, from that mean, and counts the carriers only for a single round pocket. ρλ is the resistivity times an equal path, and its mean is that of the mean conductivity. The Hall mobility is the size of the mean R over the mean resistivity, so in an anisotropic metal it mixes directions. It's left out where the anisotropy is extreme, or puts it above the mobility for every choice of axes. The ballistic conductance is per area of the named plane. x lies along a, y in the plane of a and b, and z at right angles to both.", "tests": "Our tests, as shares of a Hall tensor's largest component (or of 0.5e-10 m³/C, if that is more), for assumed scattering: in the main method, finer meshes and sheets moved about 4,000 metals' tensors at 0 K by a median 0.3%, about one in 100 by over 10%, and the worst by 56%. Our own sum over the triangles stands in for the orbits where the usual sheets failed, where ρλ differs over tenfold between directions, or where the tensors at 0 and 295 K lie very far apart. In PBEsol, VASP with BoltzTraP2 repeated 131 cells of up to 8 atoms within a median 2.5% for equal paths and 5% for equal times, though a tenth were over about 20% off, and the worst 73%. The finer settings moved the mean transverse magnetoresistance at 100 T nm by a median 0.3% of itself and up to 20%, where it's over 0.001%. HSE06's k-mesh is twice as coarse as the others', and neither it nor the phonons' meshes were tested.", "lab_check": "Our Hall coefficients missed their lab check, which was fixed beforehand for equal paths. In 15 nonmagnetic compounds at room temperature, two of them silicides and none an aluminide, the main method's differed from the measured ones by a median 59%, with one sign wrong, and 5 of 14 elements' signs were wrong too. For equal times the compounds' differed by 57%, with no sign wrong. With the phonons' own scattering they differed by 39%, with no sign wrong, in the 14 that gave a value. Most of the measurements are of films or were read off figures, and three doubtful ones were left out. Other studies of three of our worst misses, which we looked for only afterwards, differ from those used by up to tenfold and lie nearer to ours, so these figures may overstate our errors up to twofold.", "series": ["The Au–Ca system: Hall coefficients"], "doubts": ["Some of these results are doubtful; see the notes after them."], "with_the_phonons'_scattering": "Its phonons weren't calculated, so its stability is unchecked too.", "Hall_coefficient_at_295_K_for_assumed_scattering_1e-10_m3_C": {"r²SCAN": {"equal_mean_free_paths": {"field along a": 1.83, "field along b": 2.47, "field along c": -0.437, "mean": 1.29}, "equal_relaxation_times": {"field along a": 4.33, "field along b": 4.79, "field along c": 5.11, "mean": 4.75}}, "PBEsol": {"equal_mean_free_paths": {"field along a": 3.21, "field along b": 0.312, "field along c": 0.946, "mean": 1.49}, "equal_relaxation_times": {"field along a": 5.44, "field along b": 2.52, "field along c": 6.9, "mean": 4.96}}, "LAK": {"equal_mean_free_paths": {"field along a": 1.59, "field along b": 3.59, "field along c": -1.06, "mean": 1.38}, "equal_relaxation_times": {"field along a": 3.05, "field along b": 5.48, "field along c": 3.43, "mean": 3.99}}, "HSE06": {"equal_mean_free_paths": {"field along a": 1.2, "field along b": 1.83, "field along c": -0.366, "mean": 0.886}, "equal_relaxation_times": {"field along a": 2.72, "field along b": 4.01, "field along c": 3.65, "mean": 3.46}}, "r²SCAN with spin–orbit coupling": {"equal_mean_free_paths": {"field along a": 2.32, "field along b": 4.42, "field along c": 1.3, "mean": 2.68}, "equal_relaxation_times": {"field along a": 2.69, "field along b": 5.83, "field along c": 9.04, "mean": 5.85}}}, "its_mean_for_equal_paths": {"sign": "All 5 methods with a value have it positive, though they share that assumption.", "range_across_methods_1e-10_m3_C": 1.79, "as_percent_of_their_mean_size": 120.0}, "from_that_mean": {"r²SCAN": {"sign": "as of holes", "Hall_density_1e22_per_cm3": 4.84, "Hall_density_per_atom": 1.59, "Hall_mobility_for_each_nm_of_path_cm2_V_s": 0.593}, "PBEsol": {"sign": "as of holes", "Hall_density_1e22_per_cm3": 4.19, "Hall_density_per_atom": 1.38, "Hall_mobility_for_each_nm_of_path_cm2_V_s": 0.629}, "LAK": {"sign": "as of holes", "Hall_density_1e22_per_cm3": 4.54, "Hall_density_per_atom": 1.49, "Hall_mobility_for_each_nm_of_path_cm2_V_s": 0.641}, "HSE06": {"sign": "as of holes", "Hall_density_1e22_per_cm3": 7.04, "Hall_density_per_atom": 2.32, "Hall_mobility_for_each_nm_of_path_cm2_V_s": 0.434}, "r²SCAN with spin–orbit coupling": {"sign": "as of holes", "Hall_density_1e22_per_cm3": 2.33, "Hall_density_per_atom": 0.767, "Hall_mobility_for_each_nm_of_path_cm2_V_s": 1.01}}, "by_band_in_r²SCAN_for_equal_paths": {"about": "The bands near the Fermi level, upwards in energy, but for those with next to no part. Two that a screw axis sticks together on a face of the zone count as one.", "bands": [{"percent_of_the_conductivity": 48.2, "part_of_the_mean_Hall_coefficient_1e-10_m3_C": 11.2}, {"percent_of_the_conductivity": 51.8, "part_of_the_mean_Hall_coefficient_1e-10_m3_C": -9.88}, {"percent_of_the_conductivity": 0.0, "part_of_the_mean_Hall_coefficient_1e-10_m3_C": -0.025}]}, "magnetoresistance": {"about": "The rise of the resistivity in a field, in % and to no finer than 0.001, for equal paths. It depends only on the field times the path. A mean is over fields and currents along x, y and z. These values have no lab check.", "transverse_mean": {"r²SCAN": {"100 T nm": 5.8, "1000 T nm": 120.0}, "PBEsol": {"100 T nm": 5.7, "1000 T nm": 120.0}, "LAK": {"100 T nm": 5.9, "1000 T nm": 120.0}, "HSE06": {"100 T nm": 6.0, "1000 T nm": 120.0}, "r²SCAN with spin–orbit coupling": {"100 T nm": 5.7, "1000 T nm": 130.0}}, "longitudinal_mean": {"r²SCAN": {"100 T nm": 3.3, "1000 T nm": 40.0}, "PBEsol": {"100 T nm": 3.1, "1000 T nm": 38.0}, "LAK": {"100 T nm": 3.3, "1000 T nm": 40.0}, "HSE06": {"100 T nm": 3.4, "1000 T nm": 40.0}, "r²SCAN with spin–orbit coupling": {"100 T nm": 2.3, "1000 T nm": 29.0}}, "in_r²SCAN_at_100_T_nm": {"field along x": {"current along x": 3.9, "current along y": 6.3, "current along z": 7.0}, "field along y": {"current along x": 5.7, "current along y": 2.3, "current along z": 5.3}, "field along z": {"current along x": 5.9, "current along y": 4.6, "current along z": 3.7}}}, "Fermi_surface": {"r²SCAN": {"rho_lambda_1e-16_ohm_m2": {"along a": 25.8, "along b": 18.8, "along c": 21.8, "mean": 21.7}, "mean_speed_1e5_m_s": 3.76, "ballistic_conductance_1e15_S_m2": {"(001)": 0.35, "(100)": 0.309, "(010)": 0.361, "(110)": 0.346, "(101)": 0.319, "(011)": 0.362, "(111)": 0.341}}, "PBEsol": {"rho_lambda_1e-16_ohm_m2": {"along a": 28.3, "along b": 19.7, "along c": 24.6, "mean": 23.7}, "mean_speed_1e5_m_s": 3.36, "ballistic_conductance_1e15_S_m2": {"(001)": 0.316, "(100)": 0.28, "(010)": 0.342, "(110)": 0.319, "(101)": 0.289, "(011)": 0.329, "(111)": 0.311}}, "LAK": {"rho_lambda_1e-16_ohm_m2": {"along a": 24.9, "along b": 18.1, "along c": 22.5, "mean": 21.5}, "mean_speed_1e5_m_s": 3.92, "ballistic_conductance_1e15_S_m2": {"(001)": 0.342, "(100)": 0.319, "(010)": 0.372, "(110)": 0.354, "(101)": 0.32, "(011)": 0.362, "(111)": 0.344}}, "HSE06": {"rho_lambda_1e-16_ohm_m2": {"along a": 23.8, "along b": 18.1, "along c": 20.1, "mean": 20.4}, "mean_speed_1e5_m_s": 4.78, "ballistic_conductance_1e15_S_m2": {"(001)": 0.378, "(100)": 0.333, "(010)": 0.377, "(110)": 0.368, "(101)": 0.342, "(011)": 0.386, "(111)": 0.364}}, "r²SCAN with spin–orbit coupling": {"rho_lambda_1e-16_ohm_m2": {"along a": 29.7, "along b": 23.5, "along c": 26.8, "mean": 26.4}, "mean_speed_1e5_m_s": 3.17, "ballistic_conductance_1e15_S_m2": {"(001)": 0.283, "(100)": 0.262, "(010)": 0.291, "(110)": 0.286, "(101)": 0.266, "(011)": 0.294, "(111)": 0.281}}}, "at_0_K": {"Hall_coefficient_1e-10_m3_C": {"r²SCAN": {"equal_mean_free_paths": {"field along a": 0.114, "field along b": 4.01, "field along c": 2.02, "mean": 2.05}, "equal_relaxation_times": {"field along a": 3.52, "field along b": 5.75, "field along c": 5.86, "mean": 5.04}}}, "largest_change_of_a_component_with_finer_meshes_and_sheets_in_r²SCAN": {"equal_mean_free_paths": {"1e-10_m3_C": 0.062, "percent_of_the_largest_component": 1.5}, "equal_relaxation_times": {"1e-10_m3_C": 0.025, "percent_of_the_largest_component": 0.4}}}, "copper_calculated_likewise": {"Hall_coefficient_at_295_K_1e-10_m3_C": {"with_the_phonons'_scattering": {"r²SCAN": -0.399, "PBEsol": -0.389, "RPBE": -0.477}, "equal_mean_free_paths": {"r²SCAN": -0.357, "PBEsol": -0.358, "LAK": -0.35, "HSE06": -0.375}, "equal_relaxation_times": {"r²SCAN": -0.452, "PBEsol": -0.453, "LAK": -0.444, "HSE06": -0.472}}, "transverse_magnetoresistance_at_100_T_nm_percent": {"r²SCAN": 0.027, "PBEsol": 0.027, "LAK": 0.027, "HSE06": 0.028}}, "structure_in_r²SCAN": {"conventional_cell": {"lengths_A": [7.775, 9.9216, 6.8283], "angles_deg": [90.0, 90.0, 90.0]}, "primitive_vectors_A": [[7.775, 0.0, 0.0], [0.0, 9.9216, 0.0], [0.0, 0.0, 6.8283]], "fractional_sites": [["Ca", 0.0371, 0.25, 0.1452], ["Ca", 0.4629, 0.75, 0.6452], ["Ca", 0.9629, 0.75, 0.8548], ["Ca", 0.5371, 0.25, 0.3548], ["Ca", 0.173, 0.0654, 0.6652], ["Ca", 0.327, 0.9346, 0.1652], ["Ca", 0.827, 0.5654, 0.3348], ["Ca", 0.673, 0.4346, 0.8348], ["Ca", 0.827, 0.9346, 0.3348], ["Ca", 0.673, 0.0654, 0.8348], ["Ca", 0.173, 0.4346, 0.6652], ["Ca", 0.327, 0.5654, 0.1652], ["Au", 0.3774, 0.25, 0.9524], ["Au", 0.1226, 0.75, 0.4524], ["Au", 0.6226, 0.75, 0.0476], ["Au", 0.8774, 0.25, 0.5476]]}, "notes_on_the_results": {"doubts": ["In HSE06 the program warned of a possible lower state, with a gap or unpaired spins, though true metals can get that warning too. None was searched for.", "For a field along at least one axis, the Hall coefficient's sign depends on the scattering.", "In r²SCAN its bands' parts of the mean Hall coefficient for equal paths nearly cancel, so unequal scattering could change even its sign.", "In PBEsol the Hall tensor's terms change sharply with energy, which our row of energies may not resolve, so at 295 K it may be 10% off or more."]}, "run_times": ["r²SCAN relaxation of the crystal, with a search for lower electronic states, in our DFT code (16 atoms): 559 s on 32 vCPUs (Intel Xeon).", "r²SCAN Fermi sheets at 295 K, with their orbits in a magnetic field, in our DFT code, in which at least one calculation stopped for want of memory: 280 s on 16 vCPUs (Intel Xeon).", "r²SCAN Fermi sheets at 295 K, with their orbits in a magnetic field, in our DFT code (16 atoms): 366 s on 16 vCPUs (AMD EPYC 9755).", "r²SCAN Fermi sheets at 0 K, with their orbits in a magnetic field, in our DFT code, 2 runs (16 atoms): 259 to 444 s each on 16 vCPUs (Intel Xeon).", "PBEsol Fermi sheets at 295 K, with their orbits in a magnetic field, in our DFT code, in which at least one calculation stopped for want of memory: 909 s on 16 vCPUs (Intel Xeon).", "PBEsol Fermi sheets at 295 K, with their orbits in a magnetic field, in our DFT code (16 atoms): 278 s on 16 vCPUs (AMD EPYC).", "LAK Fermi sheets at 295 K, with their orbits in a magnetic field, in our DFT code, in which at least one calculation stopped for want of memory: 304 s on 16 vCPUs (Intel Xeon).", "LAK Fermi sheets at 295 K, with their orbits in a magnetic field, in our DFT code (16 atoms): 248 s on 16 vCPUs (Intel Xeon).", "HSE06 Fermi sheets at 295 K, with their orbits in a magnetic field, in our DFT code, in which at least one calculation stopped for want of memory: 410 s on 16 vCPUs (Intel Xeon).", "HSE06 Fermi sheets at 295 K, with their orbits in a magnetic field, in our DFT code (16 atoms): 189 s on 16 vCPUs (AMD EPYC).", "r²SCAN with spin–orbit coupling Fermi sheets at 295 K, with their orbits in a magnetic field, in our DFT code, in which at least one calculation stopped for want of memory: 839 s on 16 vCPUs (Intel Xeon).", "r²SCAN with spin–orbit coupling Fermi sheets at 295 K, with their orbits in a magnetic field, in our DFT code (16 atoms): 342 s on 16 vCPUs (Intel Xeon).", "r²SCAN Fermi sheets at 295 K, for the sum over their triangles, in our DFT code (16 atoms): 1,052 s on 16 vCPUs (AMD EPYC).", "PBEsol Fermi sheets at 295 K, for the sum over their triangles, in our DFT code (16 atoms): 836 s on 16 vCPUs (Intel Xeon).", "LAK Fermi sheets at 295 K, for the sum over their triangles, in our DFT code (16 atoms): 1,866 s on 16 vCPUs (Intel Xeon).", "HSE06 Fermi sheets at 295 K, for the sum over their triangles, in our DFT code (16 atoms): 1,616 s on 16 vCPUs (AMD EPYC).", "r²SCAN with spin–orbit coupling Fermi sheets at 295 K, for the sum over their triangles, in our DFT code (16 atoms): 1,702 s on 16 vCPUs (AMD EPYC)."]}